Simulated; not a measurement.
{"formula": "Ca2PdSn6", "space_group": "Amm2", "property": "relaxed structure and formation energy", "method": {"name": "r²SCAN", "program": "dft", "known_error": "On alloys and other crystals with few anions or none in our tests, it missed measured formation enthalpies by 0.05 eV per atom and volumes by 1.5% on average. Its competing phases and elements may have used any of our builds. Put on one zero, their energies agreed within 0.13 meV per atom in nine of ten, but about one magnetic run in fifty ended in another state."}, "notes": ["A learned potential took the relaxation's first steps, and DFT finished it. No distortion of lower symmetry was looked for, except any that an order of spins or orbitals brings, so the crystal may be unstable against one.", "The values with spin–orbit coupling rest on a further run, with no atom moved. All the others leave it out.", "The hull is built from a list of measured and predicted phases of these elements, in the same method. Most of those were relaxed by a learned potential and then loosely by DFT, which in a few left the potential's cell as it was.", "In our tests the cohesive energies of 22 transition metals missed by 0.4 eV per atom on average, and a compound carries its elements' errors in proportion.", "The states at the Fermi level are averaged over about 0.1 eV.", "A label such as Ca1 counts that element's sites, in the structure's order.", "The formation energy is relative to fcc Ca, fcc Pd (ferromagnetic in r²SCAN, unlike the real metal; the moments lower that metal by about 10 meV per Pd atom) and grey Sn.", "Our list of phases has no other structure of this formula, so none was compared.", "r²SCAN puts grey tin, the reference for Sn, about 0.1 eV per atom too far below white tin, the metal (against the real difference in Mehl et al., arXiv:2010.07168). So a metal's formation energy can be about 0.1 eV too high for each Sn atom, as our fit to measured intermetallics also finds, with a wide scatter. That changes its energy above the hull only where elemental Sn is a competing phase."], "values": {"formation_energy_eV_per_atom": -0.439, "energy_above_hull_meV_per_atom": 50, "cohesive_energy_eV_per_atom": 3.53, "band_gap_eV": 0.0, "states_at_fermi_level_per_eV_per_atom": 0.38, "unenhanced_sommerfeld_coefficient_mJ_per_K2_per_mol_of_atoms": 0.9, "density_g_per_cm3": 6.14, "volume_Å3_per_atom": 27.01, "magnetic_order": "none", "formation_energy_with_spin_orbit_eV_per_atom": -0.438, "band_gap_with_spin_orbit_eV": 0.0, "states_at_fermi_level_with_spin_orbit_per_eV_per_atom": 0.38, "dimensions_of_bonding": 3, "is_polar": true, "nearest_neighbours_Å": {"Pd–Sn": 2.6, "Sn–Sn": 2.84, "Ca–Sn": 3.28}, "neighbours": {"Ca1": "10 Sn at 3.40 to 3.80 Å and 4 Pd at 3.42 Å", "Ca2": "10 Sn at 3.28 to 3.50 Å", "Pd": "5 Sn (1 at 2.60, 2 at 2.67 and 2 at 2.68 Å) and 4 Ca at 3.42 Å", "Sn1 and Sn3": "2 Pd at 2.67 to 2.68 Å, 5 Sn at 2.88 to 3.15 Å and 2 Ca at 3.55 to 3.60 Å", "Sn2 and Sn4": "5 Sn at 2.88 to 3.15 Å and 2 Ca at 3.40 to 3.41 Å", "Sn5": "1 Pd at 2.60 Å, 2 Sn at 2.84 Å and 6 Ca (4 at 3.40 and 2 at 3.50 Å)", "Sn6": "2 Sn at 2.84 Å (102° apart) and 6 Ca (4 at 3.28 and 2 at 3.80 Å)"}, "lowest_mixture_of_other_formulas": [{"formula": "CaSn2", "space_group": "R-3m", "share_of_atoms": 0.444, "formation_energy_eV_per_atom": -0.548, "structure_is_by_analogy": true}, {"formula": "Ca2Pd3Sn5", "space_group": "Cmc2_1", "share_of_atoms": 0.37, "formation_energy_eV_per_atom": -0.661, "structure_is_from": "Alexandria"}, {"formula": "Sn", "share_of_atoms": 0.185}], "energy_above_that_mixture_meV_per_atom": 50}, "structure": {"cell": {"a": 4.49, "b": 4.427, "c": 24.456}, "sites": [["Ca", "2a", 0, 0, 0], ["Ca", "2a", 0, 0, 0.3375], ["Pd", "2b", 0.5, 0, 0.5539], ["Sn", "2a", 0, 0, 0.6136], ["Sn", "2a", 0, 0, 0.7316], ["Sn", "2b", 0.5, 0, 0.115], ["Sn", "2b", 0.5, 0, 0.2332], ["Sn", "2b", 0.5, 0, 0.4475], ["Sn", "2b", 0.5, 0, 0.8746]], "relaxed_in": "r²SCAN", "before_relaxation": {"source": "a calculated one from the Alexandria database", "space_group": "Amm2", "cell": {"a": 4.508, "b": 4.49, "c": 24.244}, "sites": [["Ca", "2a", 0, 0, 0], ["Ca", "2a", 0, 0, 0.3394], ["Pd", "2b", 0.5, 0, 0.5537], ["Sn", "2a", 0, 0, 0.6155], ["Sn", "2a", 0, 0, 0.736], ["Sn", "2b", 0.5, 0, 0.1158], ["Sn", "2b", 0.5, 0, 0.2369], ["Sn", "2b", 0.5, 0, 0.4457], ["Sn", "2b", 0.5, 0, 0.8706]]}}, "notes_on_the_results": {"notes": ["No moments survive from a start with parallel spins."]}, "run_times": {"relaxation_and_ground_state": ["The learned potential PET-MAD, first guess at the structure, which DFT may not use (9 atoms): 9 s on 4 vCPUs (Intel Xeon).", "r²SCAN single point, 4 runs (9 atoms): from 16 s (160 k-points, light settings) to 43 s (432 k-points) on 4 vCPUs (AMD EPYC), summing to 1.8 min.", "r²SCAN relaxation (9 atoms, 144 k-points, 5 steps): 14 s on 16 vCPUs (AMD EPYC).", "r²SCAN single point with band energies (9 atoms, 243 k-points, bands at 177 k-points): 23 s on 16 vCPUs (AMD EPYC).", "r²SCAN single point with density of states (9 atoms, 100 k-points, 800-point k-mesh for the density of states): 16 s on 16 vCPUs (AMD EPYC).", "r²SCAN+SOC single point with density of states (9 atoms, 100 k-points, 800-point k-mesh for the density of states): 59 s on 16 vCPUs (AMD EPYC).", "Together these used 38 vCPU-minutes."]}}